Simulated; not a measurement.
{"subject": "Diffusion of one Ta adatom on Ni(111)", "series": ["Adatoms on Ni(111), in which the adatom changes", "Ta adatoms on metals' close-packed faces, in which the substrate's metal changes"], "substrate": "The cell has Ni₆₄ and one adatom, in 10.05 × 10.05 Å at 60°, and is 22.0 Å high. It was cut from the fcc crystal (a = 3.554 Å in RPBE), with close-packed rows along x, and its lowest 32 atoms are held. In RPBE the slab's moments of over 0.3 μB are all parallel. The clean slab was relaxed in each semilocal method, also from one random shake, which found nothing lower by over 0.02 eV. No other reconstruction was tried, whatever the real face does.", "method": {"RPBE": "Plane-wave PAW in the DFT code, with a cutoff of 420 eV (the middle of a smooth one), 3 × 3 k-points centred on Γ, Gaussian smearing of 0.15 eV extrapolated to zero, and a dipole correction. Spin is collinear, with a free moment. Each site and saddle is converged to 0.03 eV/Å on DFT's own forces, and each saddle's DFT curvature along its path is negative or nearly zero, unless a doubt says otherwise. Forces had an SCF tolerance of 1e-6 eV an atom, which is looser than the default. Each energy had the default, and the program's search for lower electronic states. In a magnetic slab that search keeps the order of the slab's moments.", "r²SCAN+rVV10": "Converged in the same way at its own lattice constant (-2.5%), with a cutoff of 510 eV. Its points began at RPBE's, and it had no search of its own for other sites or paths.", "search": "The learned potential PET-OMat-S v1.0.0, corrected to this case's 11 RPBE points, proposed the structures. From 6 unlike places it found 2 sites and traced 2 paths between sites, and 4 exchanges with one surface atom, of which DFT followed the lowest if it came within about 0.6 eV of the hops. Every energy here is DFT's, but which sites a saddle joins, and the stability of each point in other directions, rest on that corrected potential. An exchange that DFT didn't follow can still end far below the adatom's lowest site.", "left_out": "The energies have no zero-point or thermal part, and no spin–orbit coupling. The cell is neutral, and the surface has no defects but those named."}, "known_errors": ["Against 87 measured barriers on flat faces, mostly of metals, r²SCAN+rVV10's median error is 26% (0.08 eV), more often too high than too low, which misses our mark of 20%. Between cases that share an adatom or a substrate and differ by over 0.1 eV, it has the right order in 169 of 186 pairs, with a mean error of 47% of the mean difference. The measurements have errors too, and those of different laboratories sometimes differ severalfold. On the 67 that all three have, the median errors are 25% in r²SCAN+rVV10, 26% in PBEsol and 19% in RPBE.", "Against 26 measured adsorption energies of metal atoms, nearly all on metals, r²SCAN+rVV10's median error is 26% (0.53 eV; always guessing the measured median gives 15%), and it binds too strongly in 21. That misses our mark of 10%.", "A harder search from other starts, begun on another potential, was made for 24 random cases of this sort. It changed none of 31 barriers by over 0.03 eV, and 2 more had a value in only one of the searches. Rearranged structures are only met by chance, and it met one over 0.1 eV below the usual search's lowest in 1 of those cases. In one its lowest site was 1.6 eV (20%) higher.", "In 15 random cases on flat metals, two more layers with a finer k-mesh and more vacuum changed barriers by a mean of 0.01 eV (2% of their mean size) and at most 0.03 eV, and adsorption energies by a mean of 0.04 eV (1% or less of their mean size) and at most 0.14 eV. In 1 case the larger cell gave no barrier. In one more the two cells' lowest sites were unlike structures, 2.8 eV apart.", "In 11 random cases on flat metals, a wider cell changed barriers by a mean of 0.01 eV (3% of their mean size) and at most 0.07 eV, and adsorption energies by a mean of 0.04 eV (1% of their mean size) and at most 0.11 eV. In one more the two cells' lowest sites were unlike structures, 1.1 eV apart."], "meanings": "An adsorption energy is from the clean slab and the free atom, and is negative where the atom binds. A barrier for hopping is the highest saddle on the lowest route that was found from the adatom's lowest site to a copy of it, less that site's energy. A structure counts as rearranged, and not as a site, if an atom of the slab has left its place, or if the adatom lies over 2 Å below where it would touch the slab from above (by covalent radii).", "energies_eV": {"barrier for hopping, in the easiest direction": {"RPBE": 0.105, "r²SCAN+rVV10": 0.134}, "adsorption energy": {"RPBE": -5.912, "r²SCAN+rVV10": -6.509}}, "rates_per_second": {"about": "At 25, 100, 250 and 400 °C, for crossing one copy of that saddle from the site that its barrier counts from, by transition-state theory with no tunnelling or recrossing. Every method takes RPBE's prefactors, which treat the adatom alone, on a held slab, as a quantum harmonic oscillator. The prefactors haven't been checked against measurements, and an error of 0.1 eV in a barrier changes a rate 49-fold at 25 °C and 5.6-fold at 400 °C.", "hopping, in the easiest direction": {"prefactor": "2.4e12, 2.4e12, 2.4e12, 2.4e12 (from vibrations of 2.6, 2.6 and 5.2 THz at the site, and 2.9 and 5.2 THz across the saddle)", "RPBE": "4.0e10, 9.0e10, 2.3e11, 3.9e11", "r²SCAN+rVV10": "1.3e10, 3.7e10, 1.2e11, 2.3e11"}}, "routes_in_RPBE": {"barrier for hopping, in the easiest direction": "Routes of this height span the whole plane. On the corrected potential one of them has 2 moves, of 1.5 and 1.4 Å, and advances by (-2.5, 0.0) Å."}, "sites_and_saddles_in_RPBE": {"lowest site": {"place": "an hcp hollow (above an atom of the second layer)", "nearest_neighbours_A": "3 Ni at 2.26", "height_over_the_clean_slab's_outermost_atom_A": 1.66, "most_displaced_atom_of_the_slab": "Ni, by 0.10 Å", "adatom's_Bader_charge_e": 0.82, "adatom's_Hirshfeld_moment_muB_along_the_top_layer's": -0.2, "change_in_the_work_function_eV": -0.97, "atoms_around_the_adatom_A": "Ta 0.00 0.00 0.00; Ni 1.34 0.77 -1.64; Ni -1.35 0.77 -1.64; Ni 0.00 -1.55 -1.64; Ni 0.00 2.89 -1.60; Ni 2.50 -1.45 -1.60; Ni -2.51 -1.45 -1.60; Ni 0.00 0.00 -3.70; Ni 2.52 2.92 -1.64; Ni 3.79 0.72 -1.64; Ni -2.53 2.92 -1.64; Ni 1.26 -3.65 -1.64"}, "saddle of the hop": {"energy_over_the_lowest_site_eV": 0.105, "place": "0.2 Å from an fcc hollow (above no atom of the second layer)", "nearest_neighbours_A": "2 Ni at 2.24, 1 Ni at 2.31", "height_over_the_clean_slab's_outermost_atom_A": 1.69, "most_displaced_atom_of_the_slab": "Ni, by 0.12 Å", "adatom's_Bader_charge_e": 0.82, "adatom's_Hirshfeld_moment_muB_along_the_top_layer's": -0.27, "change_in_the_work_function_eV": -0.97, "adatom's_rough_share_of_the_motion_along_the_path": 0.65, "atoms_around_the_adatom_A": "Ta 0.00 0.00 0.00; Ni -1.13 -0.94 -1.69; Ni 0.25 1.45 -1.69; Ni 1.48 -0.85 -1.57; Ni -2.26 1.31 -1.59; Ni 0.21 -3.04 -1.65; Ni 2.74 1.34 -1.65; Ni -1.05 0.61 -3.72; Ni 0.21 -1.57 -3.72; Ni 1.46 0.60 -3.72; Ni -3.58 -0.86 -1.68; Ni -1.05 3.53 -1.68; Ni -2.33 -3.04 -1.68; Ni 1.47 3.54 -1.68"}, "other site 1": {"energy_over_the_lowest_site_eV": 0.1, "place": "an fcc hollow (above no atom of the second layer)", "nearest_neighbours_A": "3 Ni at 2.26", "height_over_the_clean_slab's_outermost_atom_A": 1.7, "most_displaced_atom_of_the_slab": "Ni, by 0.09 Å", "adatom's_Bader_charge_e": 0.82, "adatom's_Hirshfeld_moment_muB_along_the_top_layer's": -0.27, "change_in_the_work_function_eV": -0.98, "atoms_around_the_adatom_A": "Ta 0.00 0.00 0.00; Ni 0.00 1.53 -1.66; Ni -1.32 -0.77 -1.66; Ni 1.33 -0.77 -1.66; Ni -2.51 1.45 -1.65; Ni 2.52 1.45 -1.65; Ni 0.00 -2.91 -1.65; Ni -1.25 0.72 -3.73; Ni 1.26 0.72 -3.73; Ni 0.00 -1.45 -3.73"}}, "clean_surface": {"work_function_eV": {"RPBE": 4.86, "r²SCAN+rVV10": 4.98}, "top_layer's_d_band_centre_from_the_Fermi_level_eV": {"RPBE": {"Ni": -1.41}}, "largest_Hirshfeld_moment_of_an_atom_muB": {"RPBE": 0.71, "r²SCAN+rVV10": 0.84}}, "free_atom": {"moment_muB": {"RPBE": 3.0, "r²SCAN+rVV10": 3.0}}, "run_times": ["r²SCAN+rVV10 relaxation of a bulk metal in the DFT code (1 atoms): 9 s on 8 vCPUs (AMD EPYC).", "r²SCAN+rVV10 relaxation of a clean slab (64 atoms): 390 s on 16 vCPUs (AMD EPYC).", "RPBE relaxation of a bulk metal in the DFT code (1 atoms): 8 s on 8 vCPUs (AMD EPYC).", "RPBE relaxation of a clean slab, 2 runs (64 atoms): 31 to 157 s each on 16 vCPUs (AMD EPYC).", "search for sites and paths on the learned potential PET-OMat-S v1.0.0 (65 atoms): 172 s on 8 vCPUs (AMD EPYC).", "RPBE single points that steer the search in the DFT code, 2 runs (65 atoms): 255 to 889 s each on 16 vCPUs (AMD EPYC, Intel Xeon).", "search for sites and paths on the learned potential PET-OMat-S v1.0.0, corrected to the DFT points so far, 2 runs (65 atoms): 111 to 204 s each on 8 vCPUs (AMD EPYC, Intel Xeon).", "RPBE points that settle a minimum, and its search for lower states, in the DFT code, 2 runs (65 atoms): 297 to 311 s each on 16 vCPUs (AMD EPYC, Intel Xeon 6975P-C).", "RPBE points that settle a saddle, and its search for lower states, in the DFT code (65 atoms): 504 s on 16 vCPUs (Intel Xeon 6975P-C).", "RPBE single point of a clean slab, with the search for lower states, in the DFT code (64 atoms): 146 s on 16 vCPUs (AMD EPYC).", "RPBE states of a free atom in the DFT code (1 atoms): 17 s on 8 vCPUs (AMD EPYC).", "RPBE single points for the adatom's vibrations in the DFT code, 2 runs (65 atoms): 451 to 942 s each on 16 vCPUs (Intel Xeon, Intel Xeon 6975P-C).", "r²SCAN+rVV10 single point of a clean slab, with the search for lower states, in the DFT code (64 atoms): 299 s on 16 vCPUs (AMD EPYC).", "r²SCAN+rVV10 states of a free atom in the DFT code (1 atoms): 64 s on 8 vCPUs (AMD EPYC).", "r²SCAN+rVV10 points that settle a minimum, and its search for lower states, in the DFT code, 2 runs (65 atoms): 1,145 to 1,155 s each on 16 vCPUs (Intel Xeon, Intel Xeon 6975P-C).", "r²SCAN+rVV10 points that settle a saddle, and its search for lower states, in the DFT code (65 atoms): 1,341 s on 16 vCPUs (AMD EPYC)."]}